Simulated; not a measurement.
{"formula": "Rb2NaCuBr5", "space_group": "Cmc2_1", "property": "magnetic ordering temperature, exchange couplings and magnons", "method": {"name": "r²SCAN+U+rVV10 (U = 3 eV on Cu) fit to collinear orders' energies, with a classical Monte Carlo", "program": "The DFT code and UppASD 6.0.2", "known_error": "Our tests had too few crystals with such spins to give its error."}, "notes": ["These values belong to the calculated collinear order, which may well not be the real one, and another order would have others.", "The couplings are from the energies of collinear orders, with the relaxed crystal held. 12 runs were made, in cells of up to 36 atoms. The k-meshes have 20 to 40 points.", "Without a U, this fit gave KCuF₃ five times its measured temperature, so with spins on Cu its temperatures may be far too high.", "The model leaves out anisotropy, which can hold a collinear order against a small gain.", "The Curie–Weiss temperature is much rougher than an ordering temperature, and can have the wrong sign where couplings compete.", "A coupling's neighbours are the number of such pairs that an atom of its first site has, on average.", "With the same couplings, quantum spins S would have mean-field and Curie–Weiss temperatures (S + 1)/S times as large as these classical ones.", "With a U the couplings and magnons may still be too strong. Classical spins order too low, which can hide that in the temperature.", "The remaining notes are on the crystal's structure and ground state.", "In our tests on five chlorides and bromides, the gap in r²SCAN with a U was up to 1.5 eV too narrow.", "r²SCAN+U+rVV10 can choose the wrong magnetic order, or give one to a crystal that really has none."], "caution": "Some of these results are doubtful; see the notes after them.", "values": {"curie_temperature_K": null, "mean_field_temperature_K": null, "curie_weiss_temperature_K": 29, "model_keeps_the_order": false, "magnon_bandwidth_meV": null, "mean_spins_with_what_they_induce_μB": {"Cu": 1.0}, "chief_couplings": [{"pair": "Cu–Cu", "distance_Å": 4.39, "neighbours": 2, "J_meV": 3.74}, {"pair": "Cu–Cu", "distance_Å": 8.57, "neighbours": 4, "J_meV": -0.03}, {"pair": "Cu–Cu", "distance_Å": 9.96, "neighbours": 4, "J_meV": 0.04}]}, "structure": {"cell": {"a": 4.392, "b": 19.436, "c": 13.663}, "sites": [["Rb", "4a", 0, 0.1285, 0], ["Rb", "4a", 0, 0.1308, 0.3623], ["Na", "4a", 0, 0.2105, 0.7031], ["Cu", "4a", 0, 0.4299, 0.0676], ["Br", "4a", 0, 0.0476, 0.6408], ["Br", "4a", 0, 0.3045, 0.3364], ["Br", "4a", 0, 0.3081, 0.0522], ["Br", "4a", 0, 0.357, 0.6826], ["Br", "4a", 0, 0.5024, 0.9303]], "relaxed_in": "r²SCAN+U+rVV10 (U = 3 eV on Cu)", "starting_structure": "a calculated one from the Alexandria database"}, "ground_state": {"method": "r²SCAN+U+rVV10", "program": "dft", "energy_above_hull_meV_per_atom": 58, "magnetic_order": "ferromagnetic", "kind_of_order_is_decided_in_this_method": false}, "notes_on_the_results": {"notes": ["They are fitted to E = −Σ J e·e over pairs of unit vectors, so a positive J favours parallel spins. There are 4 couplings, out to 10.0 Å, which take in those of longer bonds. Of the couplings, 1 is too small to tell from none, and taken as none. The fit has no separate term for one bond within that reach, at 8.78 Å, so its coupling is either missing or taken in by others. The fit misses the energies by 0.06 meV per spin, where those energies span 7.6 meV per spin.", "All of one atom's couplings add up to: Cu +7.50 meV.", "Cooled in UppASD, the model ends in another collinear order, 0.13 meV per spin below this order. That gain is 3.4% of the cooled state's energy. In that state the Cu–Cu pairs at 8.57 Å that are parallel in this order have a mean cosine of −1.00.", "In a classical Monte Carlo (UppASD) the cooled state orders at 7.7 K, against 30 K in mean field. Since that state isn't the collinear order that was calculated, neither of its temperatures is given as a value. In one direction its order has next to no stiffness, since its layers or chains are hardly coupled or since couplings cancel, and a lone layer or chain of such spins never quite orders. So the Monte Carlo's figure is only an estimate: the temperature at which the order spreads across the finite sample that was simulated, or across one of its layers. Whether and where the real crystal orders would depend on its anisotropy and on quantum fluctuations, which are left out.", "The remaining notes are on the crystal's structure and ground state.", "The magnetic order is undecided, since the lowest states are too close to rank with confidence."]}, "run_times": {"this_property": ["r²SCAN+U+rVV10 single point, 12 runs (spin-polarised): from 12 s (18 atoms, 40 k-points) to 73 s (36 atoms, 20 k-points) on 16 vCPUs, summing to 9.2 min.", "UppASD, classical Heisenberg Monte Carlo temperature scan with the model's ground state (2 spins and 10 couplings per cell, supercells of some thousands of spins): 30 s on 16 vCPUs (AMD EPYC).", "Together these used 2.6 vCPU-hours."]}}